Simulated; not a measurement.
{"formula": "Y3MoO7", "space_group": "C222_1", "property": "vacancy", "of": {"defect": "Mo vacancy", "charge": 0}, "method": {"name": "r²SCAN+U (U = 2.7 eV on Mo) supercell, relaxed in a fixed cell", "program": "dft", "known_error": ""}, "notes": ["It is in a ferromagnetic supercell of 88 atoms that repeats every 10.5 Å.", "With a U, the energy of elemental Mo has a shift that is fitted to measured formation enthalpies.", "In the compound the chemical potential of Mo is at most its element's, and wherever it is lower, the vacancy costs less by as much.", "Only the neutral defect was calculated, though in a crystal with a gap a charged one may cost less.", "The remaining notes are on the crystal's structure and ground state.", "The gap in r²SCAN+U may be too narrow, but a U on Mo or W can also open a gap in a crystal that is really a metal.", "r²SCAN+U can choose the wrong magnetic order, or give one to a crystal that really has none.", "A U can give moments to a compound with one d electron that really has none, as it does the metal SrVO₃, and VO₂, whose ions really pair."], "caution": "Some of these results are doubtful; see the notes after them.", "values": {"formation_energy_with_its_atom_put_in_its_element_eV": 6.56, "element_as": "Mo's fitted energy", "change_of_net_moment_muB": null}, "structure": {"cell": {"a": 7.446, "b": 10.436, "c": 7.406}, "sites": [["Y", "4a", 0.0251, 0, 0], ["Y", "8c", 0.2321, 0.2675, 0.7545], ["Mo", "4a", 0.5017, 0, 0], ["O", "4b", 0, 0.1306, 0.25], ["O", "4b", 0, 0.5727, 0.25], ["O", "4b", 0, 0.8631, 0.25], ["O", "8c", 0.1872, 0.375, 0.0354], ["O", "8c", 0.2026, 0.3782, 0.4736]], "relaxed_in": "r²SCAN+U (U = 2.7 eV on Mo)", "starting_structure": "a calculated one from the Alexandria database"}, "ground_state": {"method": "r²SCAN+U", "program": "dft", "energy_above_hull_meV_per_atom": 0, "magnetic_order": "ferromagnetic", "kind_of_order_is_decided_in_this_method": false}, "notes_on_the_results": {"notes": ["Another defect let the crystal relax to a form that is 6 meV per atom lower, so the crystal is unstable at 0 K, and these numbers are for the undistorted form.", "Relaxing moves the nearest atoms: 6 O by between 0.07 Å inwards and 0.46 Å outwards. The distances that shorten by 0.4 Å or more, to under 3.6 Å, are 2 O–Y from 2.85 to 2.19 Å.", "It changes the crystal's net moment by −6.00 μB. The supercell loses most of its net moment, so a lone defect's effect on the moment may be very different. The crystal's gap in r²SCAN+U is 1.07 eV, and the vacancy leaves no level deep in it, and no free electrons or holes.", "If Mo's charge in the crystal is +5, as was assumed, its vacancy leaves five holes. A U can hold them on single atoms, so relaxations were started with them on chosen atoms, and with none chosen. In the lowest, they go mainly to 2 Mo at 3.7 Å and 3 Mo at 7.4 Å from the empty site. The moment within those atoms' spheres is 0.0 μB, against 0.5 in the crystal. Of the three starts, one ended in that state. The start on 1 Mo at 3.7 Å, 2 Mo at 6.4 Å and 2 Mo at 7.4 Å didn't finish, and might be lower. The start with none chosen ended with them on 2 Mo at 3.7 Å and 2 Mo at 7.4 Å, 0.74 eV higher, and with a net moment of 4.0 μB in the cell against the lowest's 2.0. No start put a lone hole on a single anion. Other placements may be lower.", "Relaxed again without the vacancy, the supercell stays 0.16 eV above the undistorted crystal, so the vacancy is set against the undistorted one, with only 0.05 eV taken off for that. A learned potential (PET-OMat) finds the crystal itself ready to distort, which may be its own error, so DFT started from the undistorted crystal. There was no general search for other minima, and one may be lower. Five further starting structures for DFT had a new bond or two between the vacancy's anions, or one anion moved into the empty site. Those gave no clearly lower form. Also relaxed: the same site from a starting structure with an anion in the empty site, 1.44 eV higher (its largest move is O's 1.09 Å and its shortest new contact is O–O at 1.32 Å); the same site from a starting structure with bonded anions, 1.58 eV higher (its largest move is O's 0.71 Å and its shortest new contact is O–O at 1.50 Å); the same site from a starting structure with bonded anions, 2.30 eV higher (its largest move is O's 1.39 Å and its shortest new contact is O–O at 1.41 Å); the same site from a starting structure with an anion in the empty site, 3.43 eV higher; the same site from a starting structure with bonded anions, 4.17 eV higher.", "The remaining notes are on the crystal's structure and ground state.", "The magnetic order is undecided, since the lowest states are too close to rank with confidence.", "The gap depends on the order: in r²SCAN+U and on the same k-points, another state, with opposed spins and no net moment, has a gap that is 0.17 eV wider."]}, "run_times": {"this_property": ["The learned potential PET-OMat, relaxations of a supercell with a vacancy (87 atoms, 1 defect position): 56 s on 16 vCPUs (Intel Xeon).", "r²SCAN+U relaxation in a fixed cell, 21 runs (9 k-points, spin-polarised): from 5.7 min (87 atoms, 20 steps) to 14 min (87 atoms, 35 steps) on 16 vCPUs (AMD EPYC), summing to 3.0 h.", "r²SCAN+U relaxation in a fixed cell, with its SCF unconverged (87 atoms, 9 k-points, spin-polarised): 14 min on 16 vCPUs (AMD EPYC).", "r²SCAN+U single point, 2 runs (22 atoms, spin-polarised): 22 s (36 k-points) and 31 s (64 k-points) on 4 vCPUs (AMD EPYC).", "r²SCAN+U single point, 3 runs (16 k-points, spin-polarised): from 70 s (87 atoms) to 2.0 min (88 atoms) on 16 vCPUs (AMD EPYC), summing to 4.3 min.", "Together these used 54 vCPU-hours.", "Its runs, timed or not, include those on the perfect crystal, but not any shared ones behind its element's energy."]}}